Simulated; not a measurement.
{"formula": "Ba8PdAu2Zn", "space_group": "P2/m", "property": "orbital make-up of the electronic states", "method": {"name": "r²SCAN, with Löwdin's projections of the states", "program": "our DFT code", "known_error": "In our tests on 61 crystals, our DFT code and VASP agreed within 0.05 eV on a centre and 1 point on a share nine times in ten, but another choice of orbitals often changes a share by 10 to 60% of itself, and typically moves a centre by 0.1 eV, or by 0.3 for an early metal's d and 0.7 for a metal's p."}, "notes": ["Our DFT code projects the states on free atoms' orbitals, made orthogonal by Löwdin's method, and our own script averages over energy, so counts and shares are approximate.", "The values leave out spin–orbit coupling.", "The remaining notes are on the crystal's structure and ground state.", "r²SCAN can give a metal moments that are too large, or that the real one lacks, and can choose the wrong order."], "structure": {"cell": {"a": 7.707, "b": 9.752, "c": 7.857, "beta": 90.7}, "sites": [["Ba", "2m", 0.2766, 0, 0.6888], ["Ba", "2n", 0.2854, 0.5, 0.6773], ["Ba", "4o", 0.2169, 0.2354, 0.1806], ["Pd", "1a", 0, 0, 0], ["Au", "2l", 0.5, 0.2472, 0.5], ["Zn", "1b", 0, 0.5, 0]], "relaxed_in": "r²SCAN", "starting_structure": "a calculated one from the Alexandria database"}, "values": {"filled_shells": null, "shares_at_the_fermi_level_percent": null}, "ground_state": {"method": "r²SCAN", "program": "our DFT code", "energy_above_hull_meV_per_atom": 40, "magnetic_order": "antiferromagnetic"}, "notes_on_the_results": {"notes": ["A run for this analysis departs from the ground state's: a moment differs by 0.17 μB. So one of the two isn't converged, or they are in different states. For that reason its figures, which follow, don't count as the crystal's values. Filled states per atom, of the shells that this analysis covers, with their centre, and in brackets their mean energies around the 10% and the 90% mark: Ba 5p, 6.0 electrons at −14.61 eV (−14.79 to −14.45); Pd 4d, 9.7 electrons at −2.97 eV (−3.04 to −2.90); Au 5d, 9.9 electrons at −4.88 eV (−4.94 to −4.82); Zn 3d, 10.0 electrons at −7.45 eV (−7.47 to −7.43). Energies are from the Fermi level, and states are counted down to −12 eV, or −17 for Ba 5p and Zn 3d. A shell may have gaps between its marks, and a little weight in a distant band can pull either one far out.", "A run for this analysis departs from the ground state's: a moment differs by 0.17 μB. So one of the two isn't converged, or they are in different states. For that reason its figures, which follow, don't count as the crystal's values. States at the Fermi level, per eV and per atom of each element: Ba 5d 0.735, Pd 4d 0.045, Au 5d 0.018 and Zn 3d 0.003. So the states there are 67% Ba 5d, 1% Pd 4d and 32% in other orbitals. The d shell of Ba is wide enough to take in part of its neighbours' states, so its share can be too high. All the states, of both spins, per eV and atom: 0.726 at the Fermi level. Below it they average 0.717 over 0.3 eV and 0.667 over 1.5 eV, and above it 0.964 and 1.508. Within 1.5 eV of the Fermi level, and averaged over about 0.1 eV, that density is highest (2.30) at +0.75 eV. Unaveraged, it is under 0.002, as in a gap or a very light band, from about −2.03 to −1.43 eV."]}, "run_times": {"this_property": ["Our DFT code, r²SCAN single point with density of states, 8 runs (24 atoms, 315-point k-mesh for the density of states, spin-polarised): from 8.4 min (60 k-points) to 50 min (168 k-points) on 16 vCPUs (AMD EPYC), summing to 3.4 h.", "Of these, the runs added for the analysis of the shells (methods run: r²SCAN) used 27 vCPU-hours.", "Of these, the runs added for the analysis of the Fermi level (methods run: r²SCAN) used 27 vCPU-hours.", "A calculation may also rest on runs that weren't added for it."]}}